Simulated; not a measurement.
{"formula": "Hf3NbO", "space_group": "Pm-3m", "property": "surface energy and work function", "of": {"face": "(1 1 0)", "terminations": ["HfNbO, with 2 Hf at 1.57 Å beneath it as cut", "2 Hf, with HfNbO at 1.57 Å beneath it as cut"]}, "method": {"name": "r²SCAN on a slab", "program": "dft", "known_error": "In our r²SCAN tests, work functions were 0.2 eV too low on average and up to 0.7 (37 faces of 16 crystals), and five elements' mean surface energies within 21% of measurement; compounds' are untested."}, "notes": ["The surface stress is rough: in our test on one face of a metal, it went from 0.8 to 1.9 N/m with the mesh and the thickness.", "The cut breaks 21.5 Hf–Hf (3.14 Å), 21.5 Hf–Nb (3.14 Å) and 7.2 Hf–O (2.22 Å) bonds per nm², for the two new faces together.", "The slab's two sides differ, so its energy and stress are their means, and any pair of numbers is in the order of the terminations.", "The slab is bare and stoichiometric. A learned potential (PET-OMat) chose its cut and starting positions, from which r²SCAN relaxed it, with its middle held. A reconstruction may have been missed, and no other thickness was tried.", "The values leave out spin–orbit coupling."], "structure": {"cell": {"a": 4.442}, "sites": [["Hf", "3c", 0, 0.5, 0.5], ["Nb", "1a", 0, 0, 0], ["O", "1b", 0.5, 0.5, 0.5]], "relaxed_in": "r²SCAN", "starting_structure": "a calculated one from the Alexandria database", "slab": {"atoms": 25, "thickness_A": 15.7, "surface_cell": {"a": 4.44, "b": 6.28, "gamma": 90.0}}}, "values": {"mean_surface_energy_J_per_m2": 2.26, "work_function_eV": [3.13, 3.39], "mean_tensile_surface_stress_averaged_over_directions_N_per_m": 2.0, "outer_atoms_move_out_from_slab_middle_A": [{"Hf": -0.1, "Nb": -0.3, "O": -0.08}, {"Hf": -0.12}]}, "ground_state": {"method": "r²SCAN", "program": "dft", "energy_above_hull_meV_per_atom": 87, "magnetic_order": "none"}, "notes_on_the_results": {"notes": ["Another cut of this face gives 2.14 J/m²."]}, "run_times": {"this_property": ["The learned potential PET-OMat, first guess at the structure, which DFT may not use (5 atoms): 11 s on 4 vCPUs (AMD EPYC).", "The learned potential PET-OMat, screening and relaxations of candidate slabs, 3 runs (at most 112 atoms): from 47 s (1 face) to 2.2 min (7 faces) on 16 vCPUs (AMD EPYC), summing to 4.1 min.", "r²SCAN relaxation in a fixed cell (20 atoms, 81 k-points, cell with vacuum, 5 steps): 53 s on 4 vCPUs (Intel Xeon 6975P-C).", "r²SCAN relaxation in a fixed cell (30 atoms, 36 k-points, cell with vacuum, 5 steps): 2.0 min on 16 vCPUs (Intel Xeon).", "r²SCAN single point (20 atoms, 169 k-points, cell with vacuum): 53 s on 16 vCPUs (Intel Xeon).", "r²SCAN single point, 3 runs: from 10 s (5 atoms, 2,535 k-points) to 2.9 min (30 atoms, 81 k-points, cell with vacuum) on 4 vCPUs, summing to 3.5 min.", "r²SCAN relaxation in a fixed cell, 3 runs (cell with vacuum, 5 steps): from 53 s (25 atoms, 54 k-points) to 5.0 min (60 atoms, 24 k-points) on 16 vCPUs, summing to 7.1 min.", "r²SCAN single point, 3 runs: from 23 s (10 atoms, 1,323 k-points) to 89 s (25 atoms, 117 k-points, cell with vacuum) on 16 vCPUs (AMD EPYC), summing to 3.3 min.", "r²SCAN single point, 2 runs: 37 s (5 atoms, 2,457 k-points) and 3.5 min (10 atoms, 1,170 k-points) on 4 vCPUs.", "r²SCAN single point (60 atoms, 45 k-points, cell with vacuum): 5 s on one H100 GPU.", "Together these used 5.2 vCPU-hours and 5 s of an H100.", "These runs were for 5 cuts of its faces together."]}}